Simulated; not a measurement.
{"formula": "MgS", "space_group": "R3m", "property": "Seebeck coefficient against doping and temperature", "of": {"carriers": "electrons"}, "method": {"name": "Boltzmann equation at a constant relaxation time, on HSE06's bands with spin–orbit coupling, as our own script fitted them to its levels and r²SCAN's", "program": "The DFT code and BoltzTraP2 26.3.1", "known_error": "In our only tests with gaps over 1 eV in r²SCAN, on three oxides and TiCoSb, whose gaps reach 2.2 eV, it fell short of all 14 measured coefficients, typically by a third. Our checks add no k-points between the lines that a note describes, so a value can occasionally be off by several times what they show, above all where many bands cross near an edge, as in a supercell."}, "notes": ["Each mass is that of one parabolic band with as many electrons and the same conductivity or Seebeck coefficient.", "The values without an axis are for grains of all orientations side by side.", "While one sign of carrier conducts, the coefficient depends on how the relaxation time changes with energy, and not on its length. The second set of values has scattering in proportion to the density of states, which in doped crystals missed measurements by more, nearly always falling short, and sometimes had the wrong sign.", "The highest power factor is sought among the dopings of 10¹⁷ to 10²¹ per cm³ that give the coefficient the carriers' own sign, and leave the Fermi level within 0.5 eV of the gap.", "Doping only moves the Fermi level in the static crystal's bands, which is crude at 10²¹ per cm³. Phonon drag and polarons are left out, and whether the crystal can be so doped or so heated isn't calculated.", "The remaining notes are on the crystal's structure and ground state.", "The gap in r²SCAN is typically 20 to 30% too narrow, by our tests."], "caution": "Some of these results are doubtful; see the notes after them.", "values": {"net_doping_per_cm3": [1e+18, 1e+19, 1e+20, 1e+21], "seebeck_coefficient_microvolt_per_K": {"300 K": [-325, -145, -39, null], "600 K": [-415, -224, -76, null], "900 K": [-470, -276, -114, null]}, "seebeck_coefficient_with_scattering_by_density_of_states_microvolt_per_K": {"300 K": [-280, -108, -21, null], "600 K": [-367, -178, -43, null], "900 K": [-417, -224, -63, null]}, "seebeck_coefficient_by_axis_microvolt_per_K": {"a": {"300 K": [-325, -145, -39, null], "600 K": [-415, -224, -77, null], "900 K": [-471, -277, -117, null]}, "c": {"300 K": [-325, -145, -39, null], "600 K": [-415, -223, -75, null], "900 K": [-468, -274, -108, null]}}, "conductivity_over_relaxation_time_1e18_per_ohm_m_s": {"300 K": [0.1, 1.0, 9.1, null], "600 K": [0.099, 0.98, 9.0, null], "900 K": [0.095, 0.94, 8.7, null]}, "conductivity_over_relaxation_time_by_axis_1e18_per_ohm_m_s": {"a": {"300 K": [0.1, 1.0, 9.1, null], "600 K": [0.099, 0.98, 8.9, null], "900 K": [0.095, 0.94, 8.7, null]}, "c": {"300 K": [0.1, 1.0, 9.2, null], "600 K": [0.1, 0.99, 9.0, null], "900 K": [0.096, 0.95, 8.6, null]}}, "fermi_level_above_the_conduction_band_bottom_eV": {"300 K": [-0.03, 0.05, 0.27, null], "600 K": [-0.12, 0.02, 0.26, null], "900 K": [-0.23, -0.04, 0.24, null]}, "conductivity_mass_in_electron_masses": {"300 K": [0.27, 0.28, 0.31, null], "600 K": [0.28, 0.29, 0.31, null], "900 K": [0.3, 0.3, 0.32, null]}, "seebeck_mass_in_electron_masses": {"300 K": [0.27, 0.27, 0.28, null], "600 K": [0.27, 0.27, 0.28, null], "900 K": [0.28, 0.28, 0.3, null]}, "highest_power_factor_over_relaxation_time_1e10_W_per_m_K2_s": {"300 K": 2.1, "600 K": null, "900 K": null}, "doping_at_that_power_factor_per_cm3": {"300 K": 1e+19, "600 K": null, "900 K": null}, "seebeck_coefficient_at_that_power_factor_microvolt_per_K": {"300 K": -130, "600 K": null, "900 K": null}, "with_a_coefficient_of_at_least_100_microvolt_per_K": {"highest_power_factor_over_relaxation_time_1e10_W_per_m_K2_s": {"600 K": 5.9, "900 K": null}, "doping_at_that_power_factor_per_cm3": {"600 K": 3e+19, "900 K": null}, "seebeck_coefficient_at_that_power_factor_microvolt_per_K": {"600 K": -134, "900 K": null}}, "gap_of_these_bands_eV": 4.51}, "structure": {"cell": {"a": 4.015, "c": 39.012}, "sites": [["Mg", "3a", 0, 0, 0], ["Mg", "3a", 0, 0, 0.1662], ["Mg", "3a", 0, 0, 0.4164], ["Mg", "3a", 0, 0, 0.5831], ["S", "3a", 0, 0, 0.1033], ["S", "3a", 0, 0, 0.3536], ["S", "3a", 0, 0, 0.5201], ["S", "3a", 0, 0, 0.937]], "relaxed_in": "r²SCAN", "starting_structure": "a calculated one from the Alexandria database"}, "ground_state": {"method": "r²SCAN", "program": "dft", "energy_above_hull_meV_per_atom": 27, "magnetic_order": "none"}, "notes_on_the_results": {"notes": ["The bands are r²SCAN's, corrected by a fit to HSE06's own levels at 40 k-points. Near the edges the fit misses a point that is left out of it by about 1 meV, on average.", "The bands have a gap of 4.51 eV, against a gap of 4.13 eV in r²SCAN with spin–orbit coupling.", "The sums count the calculated bands' states within 1.2 eV of the band edges, with BoltzTraP2's limit on the Fermi function's argument (fd._FD_XMAX) set to 60. For the second set, our script finds the mean squared velocity at each energy in bins of 0.005 meV, on up to eight randomly shifted k-meshes.", "BoltzTraP2 interpolated the bands from 871 k-points that symmetry leaves distinct, and misses further points near the edges by about 1 meV. The crystal's lattice planes lie up to 13.0 Å apart, so each k-point near a band edge was put on a line of 16 across the zone, at right angles to those planes. As a check, the sums were repeated with lines of half as many, and with a Fourier series that is smoother from one line to the next, each time with other random shifts. That changes the given tables of Seebeck coefficients and conductivities by 5% or less, with a coefficient's size taken as at least 86 μV/K and at most 500. Any that it changes by over 5%, or doesn't give, is null, as is an axis's coefficient wherever its conductivity is. So is any mass or power factor that rests on one, or itself changes by over 10%, or whose best doping isn't settled.", "A null Seebeck coefficient at one doping is where the Fermi level would lie over 0.5 eV beyond the gap, which wasn't calculated.", "The remaining notes are on the crystal's structure and ground state.", "The crystal lies 27 meV per atom above another structure of this formula, a measured one (COD 9008672) in space group Fm-3m."]}, "run_times": {"this_property": ["r²SCAN+SOC single point with band energies, 3 runs (8 atoms, 64 k-points): from 7 s (bands at 18 k-points) to 21 s (bands at 70 k-points) on 16 vCPUs (Intel Xeon), summing to 42 s.", "r²SCAN+SOC single point with band energies (8 atoms, 64 k-points, bands at 8 k-points): 29 s on 4 vCPUs (Intel Xeon).", "Gaussian-process model of a hybrid's correction to the bands, 3 runs: 1 to 2 s each on 4 vCPUs (AMD EPYC), summing to 4 s.", "HSE06+SOC single point with band energies, 2 runs (8 atoms, 49 k-points, light settings): 3.6 min (bands at 18 k-points) and 3.7 min (bands at 14 k-points) on 16 vCPUs (Intel Xeon).", "r²SCAN+SOC single point with band energies, 4 runs (8 atoms, 64 k-points): from 29 s (bands at 197 k-points) to 42 s (bands at 196 k-points) on 16 vCPUs (Intel Xeon), summing to 2.2 min.", "BoltzTraP2, band interpolation and Boltzmann transport, 3 runs (8 atoms, 24 bands): from 40 s (443 irreducible k-points) to 58 s (871 irreducible k-points) on 4 vCPUs (AMD EPYC), summing to 2.5 min.", "Together these used 3.0 vCPU-hours."]}}